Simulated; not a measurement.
{"formula": "Zn2Co3O8", "space_group": "P6_3mc", "property": "relaxed structure and formation energy", "method": {"name": "r²SCAN+U (U = 2.3 eV on Co)", "program": "dft", "known_error": "On oxides and halides with a U in our tests, it missed measured formation enthalpies by 0.03 eV per atom and volumes by 1% on average. Its competing phases and elements may have used any of our builds. Put on one zero, their energies agreed within 0.13 meV per atom in nine of ten, but about one magnetic run in fifty ended in another state."}, "notes": ["A learned potential took the relaxation's first steps, and DFT finished it. No distortion of lower symmetry was looked for, except any that an order of spins or orbitals brings, so the crystal may be unstable against one.", "The hull is built from a list of measured and predicted phases of these elements, in the same method. Most of those were relaxed by a learned potential and then loosely by DFT, which in a few left the potential's cell as it was.", "The energies of the metals with a U, and of O₂, F₂ and Cl₂, each have a shift that is fitted to measured formation enthalpies.", "A label such as Zn1 counts that element's sites, in the structure's order.", "The formation energy is relative to hcp Zn, Co's fitted energy and O₂'s fitted energy.", "The relaxed crystal is itself among the listed phases, one from the Materials Project.", "Its gap is called direct or indirect in the zone of the magnetic cell, which is twice as large as the crystal's primitive cell and folds its bands.", "In our tests on oxides, the gap in r²SCAN with a U missed measured ones by 0.5 eV on average, and was about as often too wide as too narrow.", "r²SCAN+U can choose the wrong magnetic order, or give one to a crystal that really has none."], "caution": "Some of these results are doubtful; see the notes after them.", "values": {"formation_energy_eV_per_atom": -1.182, "energy_above_hull_meV_per_atom": 112, "band_gap_eV": 1.34, "gap_is_direct": false, "least_direct_gap_eV": 1.38, "density_g_per_cm3": 5.69, "volume_Å3_per_atom": 9.78, "magnetic_order": "antiferromagnetic", "kind_of_order_is_decided_in_this_method": true, "net_moment_μB_per_formula_unit": 0.0, "dimensions_of_bonding": 3, "is_polar": true, "nearest_neighbours_Å": {"Co–O": 1.82, "Zn–O": 1.91}, "neighbours": {"Zn1": "4 O (3 at 1.91 and 1 at 1.95 Å) [ZnO₄ tetrahedron]", "Zn2": "6 O (3 at 2.03 and 3 at 2.14 Å) [ZnO₆ octahedron, angles 72 to 96°]", "Co": "6 O at 1.82 to 1.93 Å [CoO₆ octahedron, angles 82 to 98°]", "O1": "3 Co at 1.88 Å", "O2": "3 Co at 1.93 Å and 1 Zn at 1.95 Å", "O3": "2 Co at 1.82 Å (100° apart) and 1 Zn at 2.03 Å", "O4": "2 Co at 1.89 Å and 2 Zn at 1.91 and 2.14 Å"}, "shortest_distances_of_other_pairs_Å": {"Co–Co": 2.78, "Zn–Co": 3.11, "Zn–Zn": 3.4}, "lowest_mixture_of_other_formulas": [{"formula": "ZnCo2O4", "space_group": "Fd-3m", "share_of_atoms": 0.808, "formation_energy_eV_per_atom": -1.439, "structure_is_from": "the Materials Project"}, {"formula": "O2", "share_of_atoms": 0.115}, {"formula": "ZnO", "space_group": "P6_3mc", "share_of_atoms": 0.077, "formation_energy_eV_per_atom": -1.71, "structure_is_from": "the Materials Project"}], "energy_above_that_mixture_meV_per_atom": 112}, "structure": {"cell": {"a": 5.645, "c": 9.215}, "sites": [["Zn", "2b", "1/3", "2/3", 0], ["Zn", "2b", "1/3", "2/3", 0.3956], ["Co", "6c", 0.1639, 0.8361, 0.6812], ["O", "2a", 0, 0, 0.0746], ["O", "2b", "1/3", "2/3", 0.7886], ["O", "6c", 0.1569, 0.8431, 0.2804], ["O", "6c", 0.4815, 0.5185, 0.5658]], "relaxed_in": "r²SCAN+U (U = 2.3 eV on Co)", "before_relaxation": {"source": "a calculated one from the Materials Project", "space_group": "P6_3mc", "cell": {"a": 5.832, "c": 9.471}, "sites": [["Zn", "2b", "1/3", "2/3", 0], ["Zn", "2b", "1/3", "2/3", 0.3986], ["Co", "6c", 0.1633, 0.8367, 0.6816], ["O", "2a", 0, 0, 0.0697], ["O", "2b", "1/3", "2/3", 0.7919], ["O", "6c", 0.1617, 0.8383, 0.2799], ["O", "6c", 0.4815, 0.5185, 0.5613]]}}, "notes_on_the_results": {"notes": ["Through its 4 O, Zn1 shares corners with 3 Zn (Zn–O–Zn 114°) and 9 Co. Through its 6 O, Zn2 shares edges with 3 Co, and corners with 3 Zn (Zn–O–Zn 114°) and 6 Co. Through its 6 O, Co shares edges with 1 Zn and 4 Co, and corners with 5 Zn.", "Learned potentials relaxed some other structures of this formula and put them higher, and DFT didn't calculate them, so one may still be lower. The nearest is in space group C2/m, and is estimated to lie about 25 meV per atom higher.", "Occupations of the d shells' natural orbitals, out of 1 for each spin, with U = 2.3 eV on Co: Co, majority 1.00, 0.99 × 2, 0.52, 0.49 and minority 0.99 × 2, 0.49, 0.35, 0.31.", "The electrons with a U may settle in several states, and this is the lowest that a search found in this cell."]}, "run_times": {"relaxation_and_ground_state": ["The learned potential PET-OMat, first guess at the structure, which DFT may not use (26 atoms): 14 s on 4 vCPUs (AMD EPYC).", "r²SCAN+U single point, 13 runs: from 12 s (26 atoms, 48 k-points, light settings) to 84 s (26 atoms, 48 k-points, spin-polarised) on 4 vCPUs (AMD EPYC), summing to 10 min.", "r²SCAN+U single point, 19 runs (spin-polarised): from 16 s (26 atoms, 48 k-points, light settings) to 4.5 min (52 atoms, 72 k-points, light settings) on 16 vCPUs (AMD EPYC), summing to 17 min.", "r²SCAN+U search for the lowest filling of the orbitals, 3 runs (spin-polarised, light settings): from 51 s (52 atoms, 8 k-points) to 7.3 min (26 atoms, 18 k-points) on 4 vCPUs (AMD EPYC), summing to 11 min.", "r²SCAN+U single point (26 atoms, 48 k-points, spin-polarised): 61 s on 4 vCPUs (AMD EPYC).", "r²SCAN+U relaxation, 2 runs (26 atoms, spin-polarised): 29 s (48 k-points, 6 steps) and 2.8 min (196 k-points, 10 steps) on 16 vCPUs (AMD EPYC).", "r²SCAN+U single point with band energies, 3 runs (52 atoms, 96 k-points, spin-polarised): from 2.2 min (bands at 14 k-points) to 2.7 min (bands at 59 k-points) on 16 vCPUs (AMD EPYC), summing to 7.3 min.", "Together these used 8.9 vCPU-hours."]}}